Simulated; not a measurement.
{"formula": "C14H11Cl2NO", "space_group": "P-1", "property": "relaxed structure and formation energy", "method": {"name": "r²SCAN+rVV10", "program": "dft", "known_error": "On molecular and organic crystals with hydrogen in our tests, none with a Hubbard U, it put 14 formation energies 0.1 eV per atom below their measured enthalpies, and made volumes 5% too small, on average. Its competing phases and elements may have used any of our builds. Put on one zero, their energies agreed within 0.13 meV per atom in nine of ten, but about one magnetic run in fifty ended in another state."}, "notes": ["The hull is built from a list of measured and predicted phases of these elements, in the same method. Most of those were relaxed by a learned potential and then loosely by DFT, which in a few left the potential's cell as it was.", "The formation energy leaves out zero-point energy, which matters with so much hydrogen, and in our tests those of compounds rich in N–H bonds lay 0.06 to 0.19 eV per atom below their measured enthalpies.", "The cohesive energy is relative to free atoms, and not to free molecules.", "An organic compound can lie far above the hull and still keep, since its bonds change only over high barriers.", "The groups are judged by their atoms' distances, and leave out bonds to metals.", "A label such as C1 counts that element's sites, in the structure's order.", "The formation energy is relative to graphite, H₂ molecules, O₂ molecules, N₂ molecules and Cl₂ molecules.", "Our list of phases has no other structure of this formula, so none was compared."], "caution": "Some of these results are doubtful; see the notes after them.", "structure": {"cell": {"a": 5.582, "b": 7.078, "c": 15.355, "alpha": 85.01, "beta": 90.15, "gamma": 83.67}, "sites": [["C", "2i", 0.0084, 0.2569, 0.4288], ["C", "2i", -0.001, 0.7731, 0.2239], ["C", "2i", 0.0412, 0.2129, 0.8655], ["C", "2i", 0.0612, 0.2518, 0.2719], ["C", "2i", 0.0636, 0.7326, 0.414], ["C", "2i", 0.0808, 0.7046, 0.6576], ["C", "2i", 0.142, 0.7177, 0.0807], ["C", "2i", 0.2212, 0.692, 0.2597], ["C", "2i", 0.2478, 0.1732, 0.4414], ["C", "2i", 0.2692, 0.6736, 0.3548], ["C", "2i", 0.2968, 0.1679, 0.2858], ["C", "2i", 0.364, 0.635, 0.1145], ["C", "2i", 0.3892, 0.1279, 0.3702], ["C", "2i", 0.4022, 0.6239, 0.204], ["H", "2i", -0.0099, 0.2848, 0.206], ["H", "2i", 0.0061, 0.8853, 0.3963], ["H", "2i", 0.0908, 0.344, 0.6005], ["H", "2i", 0.1453, 0.1723, 0.735], ["H", "2i", 0.2121, 0.1486, 0.8936], ["H", "2i", 0.2638, 0.6375, 0.6678], ["H", "2i", 0.3058, 0.6309, 0.5157], ["H", "2i", 0.3258, 0.1457, 0.5065], ["H", "2i", 0.4258, 0.4389, 0.7683], ["H", "2i", 0.4263, 0.9358, 0.6196], ["H", "2i", 0.504, 0.5807, 0.0716], ["O", "2i", 0.4679, 0.6123, 0.3858], ["N", "2i", 0.1386, 0.6991, 0.5033], ["Cl", "2i", 0.0909, 0.737, 0.9688], ["Cl", "2i", 0.4765, 0.1196, 0.1962]], "relaxed_in": "r²SCAN+rVV10", "before_relaxation": {"source": "a measured one from the Crystallography Open Database", "space_group": "P-1", "cell": {"a": 5.729, "b": 7.423, "c": 15.427, "alpha": 85.34, "beta": 89.77, "gamma": 82.52}, "sites": [["C", "2i", 0.0051, 0.2563, 0.4284], ["C", "2i", 0.0057, 0.7717, 0.2242], ["C", "2i", 0.0311, 0.2142, 0.8647], ["C", "2i", 0.0602, 0.2506, 0.273], ["C", "2i", 0.0671, 0.7312, 0.4147], ["C", "2i", 0.0802, 0.7062, 0.6568], ["C", "2i", 0.1463, 0.7168, 0.0821], ["C", "2i", 0.2203, 0.69, 0.2598], ["C", "2i", 0.2379, 0.174, 0.4408], ["C", "2i", 0.267, 0.6728, 0.355], ["C", "2i", 0.2893, 0.1685, 0.2867], ["C", "2i", 0.3597, 0.6352, 0.1155], ["C", "2i", 0.3778, 0.1299, 0.37], ["C", "2i", 0.3956, 0.6229, 0.2044], ["H", "2i", 0.001, 0.2767, 0.2167], ["H", "2i", 0.0121, 0.8597, 0.4014], ["H", "2i", 0.0629, 0.3369, 0.5946], ["H", "2i", 0.1139, 0.1828, 0.7394], ["H", "2i", 0.1743, 0.1588, 0.8883], ["H", "2i", 0.2343, 0.6513, 0.6664], ["H", "2i", 0.266, 0.646, 0.5124], ["H", "2i", 0.2992, 0.1487, 0.4968], ["H", "2i", 0.4601, 0.4314, 0.7726], ["H", "2i", 0.4682, 0.9259, 0.6213], ["H", "2i", 0.478, 0.5889, 0.0788], ["O", "2i", 0.461, 0.6125, 0.3846], ["N", "2i", 0.1416, 0.7004, 0.5036], ["Cl", "2i", 0.0987, 0.7347, 0.9707], ["Cl", "2i", 0.4673, 0.118, 0.1979]]}}, "values": {"formation_energy_eV_per_atom": -0.104, "energy_above_hull_meV_per_atom": 253, "cohesive_energy_eV_per_atom": 5.07, "band_gap_eV": 1.9, "gap_is_direct": true, "least_direct_gap_eV": 1.9, "density_g_per_cm3": 1.55, "volume_Å3_per_atom": 10.35, "magnetic_order": "none", "covalent_groups_of_non_metals_per_formula_unit": {"C14H11Cl2NO": 1}, "dimensions_of_bonding": 0, "is_polar": false, "nearest_neighbours_Å": {"H–N": 1.01, "C–H": 1.08, "C–O": 1.23, "C–N": 1.36, "C–C": 1.38, "C–Cl": 1.73}, "neighbours": {"C1": "1 N at 1.36 Å and 2 C at 1.41 Å", "C2, C3, C4, C6, C9, C12, C13 and C14": "1 H at 1.08 Å and 2 C at 1.38 to 1.41 Å (C–C–C 119 to 121°)", "C5": "2 H at 1.10 Å (106° apart), 1 N at 1.43 Å and 1 C at 1.51 Å (N–C–C 110°)", "C7 and C11": "2 C at 1.39 Å (120 to 122° apart) and 1 Cl at 1.73 to 1.74 Å", "C8": "3 C (2 at 1.40 and 1 at 1.48 Å)", "C10": "1 O at 1.23 Å and 2 C at 1.48 and 1.51 Å", "H1, H2, H3, H4, H5, H6, H8, H9, H10 and H11": "1 C at 1.08 to 1.10 Å", "H7": "1 N at 1.01 Å, facing 1 O at 2.43 Å (N–H···O 143°)", "O": "1 C at 1.23 Å", "N": "1 H at 1.01 Å and 2 C at 1.36 and 1.43 Å (C–N–C 123°)", "Cl1 and Cl2": "1 C at 1.73 to 1.74 Å"}, "lowest_mixture_of_other_formulas": [{"formula": "C", "share_of_atoms": 0.448}, {"formula": "NH4Cl", "space_group": "P-43m", "share_of_atoms": 0.207, "formation_energy_eV_per_atom": -0.706, "structure_is_from": "the Materials Project"}, {"formula": "CH4", "space_group": "I-43m", "share_of_atoms": 0.172, "formation_energy_eV_per_atom": -0.258, "structure_is_from": "the Materials Project"}, {"formula": "(H3O)Cl", "space_group": "R3m", "share_of_atoms": 0.172, "formation_energy_eV_per_atom": -0.969, "structure_is_from": "the Materials Project"}], "energy_above_that_mixture_meV_per_atom": 253}, "measured": ["Measured at 296 K: a = 5.729 Å, b = 7.423 Å, c = 15.427 Å, α = 85.34°, β = 89.77° and γ = 82.52° (Fun et al., Acta Crystallographica E, 2011; COD 2232724). The relaxed volume is 7.3% smaller. In the measured cell, the relaxed fractional coordinates put every atom but H within 0.07 Å of its measured place, and every H within 0.25 Å. A measured place of H is often rough, above all where it was found with X-rays, which hardly see H and put it too near the atom that it is bonded to."], "notes_on_the_results": {"notes": ["DFT reaches this structure both by itself and after a learned potential has taken the relaxation's first steps. No distortion of lower symmetry was looked for, except any that an order of spins or orbitals brings, so the crystal may be unstable against one.", "Its volume ends 7% smaller than in the measured structure from which it began. The calculation leaves out thermal and zero-point expansion.", "The strongest bonds, judged by their lengths, form separate C₁₄H₁₁ONCl₂ groups, and the shortest contact between those is H–H at 2.12 Å. Between atoms other than H it is O–N at 3.29 Å.", "No moments survive from a start with parallel spins.", "The band gap is direct, at a point near k = (0.5, 0.11, 0.17). The valence bands are as high at the zone-boundary point k = (0.5, 0, 0), to within 0.01 eV. The conduction bands are as low at a point near k = (0.51, 0.27, 0.1), to within 0.01 eV. Here k is in the reciprocal axes of the conventional cell.", "In our tests on crystals of molecules, so narrow a gap in r²SCAN+rVV10 was typically 25 to 40% narrower than HSE06's, which may itself be too narrow."]}, "run_times": {"relaxation_and_ground_state": ["The learned potential PET-MAD, first guess at the structure, which DFT may not use (58 atoms): 34 s on 4 vCPUs (AMD EPYC).", "r²SCAN+rVV10 single point, 2 runs (58 atoms, 18 k-points, spin-polarised): 15 to 20 s each on 16 vCPUs (Intel Xeon).", "r²SCAN+rVV10 relaxation, 4 runs (58 atoms): from 11 s (16 k-points, 2 steps) to 51 s (18 k-points, 15 steps) on 16 vCPUs (Intel Xeon), summing to 2.1 min.", "r²SCAN+rVV10 single point with band energies, 2 runs (58 atoms, 16 k-points): 22 s (bands at 46 k-points) and 28 s (bands at 71 k-points) on 16 vCPUs (Intel Xeon).", "Together these used 59 vCPU-minutes."]}}